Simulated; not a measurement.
{"formula": "MgAg2Au", "space_group": "I-4m2", "property": "plasma frequency and Fermi velocity", "method": {"name": "r²SCAN", "program": "The DFT code and BoltzTraP2 26.3.1", "known_error": "In our tests on 28 metals, its plasma frequencies missed the measured ones by 13% in the median and were mostly too high, most of all in the magnets Fe and FeSn, at 1.7 and 2.6 times the measured."}, "notes": ["BoltzTraP2 interpolated the bands from 278 irreducible k-points. The sums over the Fermi surface are at 300 K, without spin–orbit coupling. The plasma frequency is Drude's, unscreened. All electrons are taken to have one mean free path λ, which isn't calculated. Correlations that make electrons heavier are left out."], "structure": {"cell": {"a": 4.165, "c": 8.007}, "sites": [["Mg", "2a", 0, 0, 0], ["Ag", "2b", 0, 0, 0.5], ["Ag", "2c", 0, 0.5, 0.25], ["Au", "2d", 0, 0.5, 0.75]], "relaxed_in": "r²SCAN", "starting_structure": "a calculated one from the Alexandria database"}, "values": {"plasma_frequency_eV": 8.49, "rms_fermi_velocity_1e5_m_per_s": 13.4, "resistivity_times_mean_free_path_1e-16_ohm_m2": 9.25, "lowest_plasma_frequency_eV": 8.35, "highest_plasma_frequency_eV": 8.78, "resistivity_times_mean_free_path_along_best_axis_1e-16_ohm_m2": 8.6, "resistivity_times_mean_free_path_along_worst_axis_1e-16_ohm_m2": 9.61}, "ground_state": {"method": "r²SCAN", "program": "dft", "energy_above_hull_meV_per_atom": 41, "magnetic_order": "none"}, "notes_on_the_results": {"notes": ["The plasma frequency is 8.35 eV in the ab plane and 8.78 along c, with a root mean square of 8.49. On their own k-mesh, these sums have 0.27 states per eV and atom at the Fermi level.", "The resistivity times λ is 9.61 × 10⁻¹⁶ Ω m² in the ab plane and 8.60 along c, with a harmonic mean of 9.25."]}, "run_times": {"this_property": ["r²SCAN single point with band energies, 3 runs (4 atoms, 600 k-points): from 10 s (bands at 105 k-points) to 27 s (bands at 278 k-points) on 4 vCPUs, summing to 57 s.", "BoltzTraP2, band interpolation and Boltzmann transport, 2 runs (4 atoms, 3 bands): 9 s (278 irreducible k-points) and 11 s (105 irreducible k-points) on 4 vCPUs (AMD EPYC).", "Together these used 5.1 vCPU-minutes."]}}